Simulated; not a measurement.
{"formula": "LiPaAsO", "space_group": "P4/nmm", "property": "relaxed structure and formation energy", "method": {"name": "r²SCAN", "program": "dft", "known_error": "On compounds of Pa to Cm in our tests, with or without rVV10, it missed over 50 measured formation enthalpies by 0.07 to 0.08 eV per atom and 147 volumes by 2.2% on average. Its competing phases and elements may have used any of our builds. Put on one zero, their energies agreed within 0.13 meV per atom in nine of ten, but about one magnetic run in fifty ended in another state."}, "notes": ["A learned potential took the relaxation's first steps, and DFT finished it. No distortion of lower symmetry was looked for, except any that an order of spins or orbitals brings, so the crystal may be unstable against one.", "The values with spin–orbit coupling rest on a further run, with no atom moved and the spins started along c. All the others leave it out. With Pa to Cm we haven't tested the coupling's effect on the formation energy against measurement, and it can differ much between functionals and between programs.", "The hull is built from a list of measured and predicted phases of these elements, in the same method. Most of those were relaxed by a learned potential and then loosely by DFT, which in a few left the potential's cell as it was.", "In our tests the cohesive energies of Th to Cm missed by up to 1 eV per atom.", "The states at the Fermi level are averaged over about 0.1 eV.", "The formation energy is relative to bcc Li, tetragonal Pa, black As (not its usual form) and O₂ molecules.", "Our list of phases has no other structure of this formula, so none was compared.", "Few compounds of Pa have been made, so a missing competing phase is likelier than usual.", "A partly filled 5f shell has several states in r²SCAN, and a calculation can end in one that is up to 0.1 eV per atom above the lowest, with another gap and another ranking of the magnetic orders. In our tests, r²SCAN's volumes for metals with moments on uranium, plutonium or americium ran from 6% too small to 15% too large.", "Protactinium has no stable isotope, so this crystal is radioactive.", "DFT can miss strong correlation in the 5f bands of protactinium, so the real states at the Fermi level may be quite different.", "r²SCAN can give a metal moments that are too large, or that the real one lacks, and can choose the wrong order."], "caution": "Some of these results are doubtful; see the notes after them.", "values": {"formation_energy_eV_per_atom": -2.084, "energy_above_hull_meV_per_atom": 0, "cohesive_energy_eV_per_atom": 5.5, "band_gap_eV": 0.0, "states_at_fermi_level_per_eV_per_atom": 0.3, "unenhanced_sommerfeld_coefficient_mJ_per_K2_per_mol_of_atoms": 0.71, "density_g_per_cm3": 8.18, "volume_Å3_per_atom": 16.69, "magnetic_order": "ferromagnetic", "kind_of_order_is_decided_in_this_method": true, "net_moment_μB_per_formula_unit": 0.99, "formation_energy_with_spin_orbit_eV_per_atom": -2.096, "band_gap_with_spin_orbit_eV": 0.0, "states_at_fermi_level_with_spin_orbit_per_eV_per_atom": 0.39, "dimensions_of_bonding": 3, "is_polar": false, "nearest_neighbours_Å": {"Pa–O": 2.35, "Li–As": 2.58}, "neighbours": {"Li": "4 As at 2.58 Å [LiAs₄ tetrahedron, angles 97 to 116°]", "Pa": "4 O at 2.35 Å and 4 As at 3.08 Å", "As": "4 Li at 2.58 Å and 4 Pa at 3.08 Å", "O": "4 Pa at 2.35 Å"}, "shortest_distances_of_other_pairs_Å": {"Li–Li": 2.74, "Li–Pa": 3.67, "Pa–Pa": 3.83}, "lowest_mixture_of_other_formulas": [{"formula": "Li2PaAs2", "space_group": "P-3m1", "share_of_atoms": 0.625, "formation_energy_eV_per_atom": -1.018, "structure_is_from": "our own calculations"}, {"formula": "PaO2", "space_group": "Fm-3m", "share_of_atoms": 0.375, "formation_energy_eV_per_atom": -3.833, "structure_is_from": "the Materials Project"}], "energy_above_that_mixture_meV_per_atom": -10}, "structure": {"origin_choice": 2, "cell": {"a": 3.869, "c": 8.92}, "sites": [["Li", "2a", 0.75, 0.25, 0], ["Pa", "2c", 0.25, 0.25, 0.35], ["As", "2c", 0.25, 0.25, 0.8092], ["O", "2b", 0.75, 0.25, 0.5]], "relaxed_in": "r²SCAN", "before_relaxation": {"source": "a calculated one from the Alexandria database", "space_group": "P4/nmm", "origin_choice": 2, "cell": {"a": 3.861, "c": 8.946}, "sites": [["Li", "2a", 0.75, 0.25, 0], ["Pa", "2c", 0.25, 0.25, 0.3496], ["As", "2c", 0.25, 0.25, 0.808], ["O", "2b", 0.75, 0.25, 0.5]]}}, "notes_on_the_results": {"notes": ["Through its 4 As, Li shares edges with 4 Li and 4 Pa, and corners with 4 Li (Li–As–Li 97°) and 8 Pa. Through its 4 As and 4 O, Pa shares faces with 4 Pa, edges with 4 Li and 4 Pa, and corners with 8 Li and 4 Pa.", "The relaxed crystal is itself among the listed phases, one from Alexandria.", "The moments on protactinium are the spins alone, without the orbital moment, which opposes the spin and is usually as large or larger. The real moments on protactinium, and their order, may be quite different, and in many such metals they vanish."]}, "run_times": {"relaxation_and_ground_state": ["The learned potential PET-MAD, first guess at the structure, which DFT may not use (8 atoms): 18 s on 4 vCPUs (AMD EPYC).", "r²SCAN single point, 7 runs: from 9 s (8 atoms, 256 k-points, light settings) to 34 s (8 atoms, 648 k-points, spin-polarised) on 4 vCPUs (Intel Xeon), summing to 2.3 min.", "r²SCAN single point, 6 runs (spin-polarised): from 8 s (16 atoms, 128 k-points, light settings) to 2.2 min (32 atoms, 200 k-points) on 16 vCPUs, summing to 3.5 min.", "r²SCAN relaxation, 3 runs (spin-polarised): from 17 s (8 atoms, 294 k-points, 5 steps) to 2.4 min (32 atoms, 80 k-points, 8 steps) on 16 vCPUs (Intel Xeon), summing to 3.2 min.", "r²SCAN single point with band energies, 3 runs (8 atoms, 648 k-points, spin-polarised): from 13 s (bands at 160 k-points) to 33 s (bands at 488 k-points) on 16 vCPUs, summing to 59 s.", "r²SCAN single point with band energies, 2 runs (8 atoms, 648 k-points, spin-polarised): 22 s (bands at 25 k-points) and 27 s (bands at 3 k-points) on 4 vCPUs (Intel Xeon).", "r²SCAN single point with density of states (8 atoms, 128 k-points, 1,024-point k-mesh for the density of states, spin-polarised): 29 s on 4 vCPUs (Intel Xeon).", "r²SCAN+SOC single point with density of states (8 atoms, 128 k-points, 1,024-point k-mesh for the density of states): 12 s on 16 vCPUs (AMD EPYC).", "Together these used 2.3 vCPU-hours."]}}